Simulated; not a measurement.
{"formula": "Sc4Ru2GaSn", "space_group": "R-3m", "property": "plasma frequency and Fermi velocity", "method": {"name": "r²SCAN", "program": "The DFT code and BoltzTraP2 26.3.1", "known_error": "In our tests on 28 metals, its plasma frequencies missed the measured ones by 13% in the median and were mostly too high, most of all in the magnets Fe and FeSn, at 1.7 and 2.6 times the measured."}, "notes": ["BoltzTraP2 interpolated the bands from 396 irreducible k-points. The sums over the Fermi surface are at 300 K, without spin–orbit coupling. The plasma frequency is Drude's, unscreened. All electrons are taken to have one mean free path λ, which isn't calculated. Correlations that make electrons heavier are left out."], "values": {"plasma_frequency_eV": 3.88, "rms_fermi_velocity_1e5_m_per_s": 4.8, "resistivity_times_mean_free_path_1e-16_ohm_m2": 16.7, "lowest_plasma_frequency_eV": 3.86, "highest_plasma_frequency_eV": 3.93, "resistivity_times_mean_free_path_along_best_axis_1e-16_ohm_m2": 16.6, "resistivity_times_mean_free_path_along_worst_axis_1e-16_ohm_m2": 16.7}, "structure": {"cell": {"a": 4.68, "c": 23.021}, "sites": [["Sc", "6c", 0, 0, 0.121], ["Sc", "6c", 0, 0, 0.3717], ["Ru", "6c", 0, 0, 0.2499], ["Ga", "3a", 0, 0, 0], ["Sn", "3b", 0, 0, 0.5]], "relaxed_in": "r²SCAN", "starting_structure": "a calculated one from the Alexandria database"}, "ground_state": {"method": "r²SCAN", "program": "dft", "energy_above_hull_meV_per_atom": 93, "magnetic_order": "none"}, "notes_on_the_results": {"notes": ["The plasma frequency is 3.86 eV in the ab plane and 3.93 along c, with a root mean square of 3.88. On their own k-mesh, these sums have 0.46 states per eV and atom at the Fermi level.", "The resistivity times λ is 16.7 × 10⁻¹⁶ Ω m² in the ab plane and 16.6 along c, with a harmonic mean of 16.7."]}, "run_times": {"this_property": ["r²SCAN single point with band energies, 2 runs (8 atoms, 338 k-points): 16 s (bands at 58 k-points) and 18 s (bands at 144 k-points) on 4 vCPUs (AMD EPYC).", "r²SCAN single point with band energies, 3 runs (8 atoms, 338 k-points): from 11 s (bands at 396 k-points) to 14 s (bands at 320 k-points) on 16 vCPUs (AMD EPYC), summing to 39 s.", "BoltzTraP2, band interpolation and Boltzmann transport, 3 runs (8 atoms, 5 bands): from 4 s (58 irreducible k-points) to 6 s (396 irreducible k-points) on 4 vCPUs (AMD EPYC), summing to 15 s.", "Together these used 14 vCPU-minutes."]}}